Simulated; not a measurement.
{"formula": "CsHoHgTe3", "space_group": "Cmcm", "property": "relaxed structure and formation energy", "method": {"name": "r²SCAN+rVV10", "program": "our DFT code"}, "notes": ["A learned potential took the relaxation's first steps, and DFT finished it. No distortion of lower symmetry was looked for, except any that an order of spins or orbitals brings, so the crystal may be unstable against one.", "The values with spin–orbit coupling rest on a further run, with no atom moved. All the others leave it out.", "The hull is built from a list of measured and predicted phases of these elements, in the same method. Most of those were relaxed by a learned potential and then loosely by DFT, which in a few left the potential's cell as it was.", "A label such as Te1 counts that element's sites, in the structure's order.", "Our list of phases has no other structure of this formula, so none was compared.", "Ho is calculated as trivalent, with its 4f electrons held in the core, so their moment and levels are left out. Its PAW file is pslibrary's, regenerated with an added f projector that was set by agreement with VASP.", "Holding 4f in the core leaves false steps in formation energy from one lanthanide to the next. The energy above the hull mostly cancels these steps. A frozen 4f shell overstates the lanthanides' contraction. In our r²SCAN tests against measured cells, insulators' volumes were typically 2% too large with Pr or Nd and 1 to 2% too small with Dy to Tm, against 0.5% too large with Y, La or Lu.", "The gap in r²SCAN+rVV10 is typically 20 to 30% too narrow, by our tests.", "With spin–orbit coupling a gap in r²SCAN+rVV10 is usually too narrow, so it needn't be nearer the real one than the gap without.", "Its values with spin–orbit coupling are our DFT code's without it, plus the changes that VASP finds in r²SCAN, since our DFT code can't add it with our PAW files that hold 4f electrons in the core."], "structure": {"cell": {"a": 4.458, "b": 16.711, "c": 11.695}, "sites": [["Cs", "4c", 0, 0.2494, 0.25], ["Ho", "4a", 0, 0, 0], ["Hg", "4c", 0, 0.5457, 0.25], ["Te", "4c", 0, 0.9359, 0.25], ["Te", "8f", 0, 0.3746, 0.5413]], "relaxed_in": "r²SCAN+rVV10", "before_relaxation": {"source": "a calculated one from the Alexandria database", "space_group": "Cmcm", "cell": {"a": 4.524, "b": 17.335, "c": 11.828}, "sites": [["Cs", "4c", 0, 0.2476, 0.25], ["Ho", "4a", 0, 0, 0], ["Hg", "4c", 0, 0.542, 0.25], ["Te", "4c", 0, 0.9353, 0.25], ["Te", "8f", 0, 0.3792, 0.5418]]}}, "values": {"formation_energy_eV_per_atom": -1.182, "energy_above_hull_meV_per_atom": 0, "band_gap_eV": 1.29, "gap_is_direct": true, "least_direct_gap_eV": 1.29, "density_g_per_cm3": 6.72, "volume_Å3_per_atom": 36.3, "magnetic_order_without_4f_moments": "none", "formation_energy_with_spin_orbit_eV_per_atom": -1.175, "band_gap_with_spin_orbit_eV": 1.06, "least_direct_gap_with_spin_orbit_eV": 1.06, "dimensions_of_bonding": 3, "is_polar": false, "nearest_neighbours_Å": {"Hg–Te": 2.78, "Ho–Te": 3.1, "Cs–Te": 3.83}, "neighbours": {"Cs": "8 Te (2 at 3.83, 4 at 3.90 and 2 at 4.00 Å)", "Ho": "6 Te (4 at 3.10 and 2 at 3.11 Å) [HoTe₆ octahedron, angles 85 to 95°]", "Hg": "4 Te (2 at 2.78 and 2 at 2.89 Å) [HgTe₄ tetrahedron, angles 101 to 123°]", "Te1": "2 Hg at 2.89 Å, 2 Ho at 3.11 Å and 2 Cs at 3.83 Å", "Te2": "1 Hg at 2.78 Å, 2 Ho at 3.10 Å and 3 Cs (2 at 3.90 and 1 at 4.00 Å)"}, "shortest_distances_of_other_pairs_Å": {"Ho–Hg": 3.75}, "lowest_mixture_of_other_formulas": [{"formula": "CsHoTe2", "space_group": "P6_3/mmc", "share_of_atoms": 0.667, "formation_energy_eV_per_atom": -1.654, "structure_is_by_analogy": true}, {"formula": "HgTe", "space_group": "F-43m", "share_of_atoms": 0.333, "formation_energy_eV_per_atom": -0.161, "structure_is_from": "the Materials Project"}], "energy_above_that_mixture_meV_per_atom": -26}, "notes_on_the_results": {"notes": ["Through its 6 Te, Ho shares edges with 2 Ho and 4 Hg, and corners with 2 Ho (Ho–Te–Ho 140°). Through its 4 Te, Hg shares edges with 4 Ho, and corners with 2 Hg (Hg–Te–Hg 101°). That count leaves out Cs.", "The formation energy is relative to bcc Cs, hcp Ho (taken without spin, though weak 5d moments would lower that metal by about 20 meV per atom in r²SCAN with 4f frozen), solid Hg and trigonal Te.", "The relaxed crystal is itself among the listed phases, one from OQMD.", "No moments survive from a start with parallel spins.", "The band gap is direct, at Γ.", "In VASP's r²SCAN, the gap with spin–orbit coupling is 1.08 eV, against 1.31 eV without it. Its band edges weren't searched for again with spin–orbit coupling, so its gap with that may be too wide."], "on_the_method": {"known_error": "On compounds with a large volume per atom in our tests, it missed measured formation enthalpies by 0.06 eV per atom and volumes by 1.7% on average. Its competing phases and elements may have used any of our builds. Put on one zero, their energies agreed within 0.13 meV per atom in nine of ten, but about one magnetic run in fifty ended in another state."}}, "run_times": {"relaxation_and_ground_state": ["The learned potential PET-OMat, first guess at the structure, which DFT may not use (12 atoms): 11 s on 4 vCPUs (Intel Xeon).", "Our DFT code, r²SCAN+rVV10 single point (12 atoms, 24 k-points, spin-polarised): 28 s on 4 vCPUs (Intel Xeon).", "Our DFT code, r²SCAN+rVV10 relaxation, 2 runs (12 atoms): 13 s (120 k-points, 3 steps) and 21 s (24 k-points, 7 steps) on 16 vCPUs (Intel Xeon).", "Our DFT code, r²SCAN+rVV10 single point with band energies (12 atoms, 24 k-points, bands at 48 k-points): 19 s on 16 vCPUs (Intel Xeon).", "Our DFT code, r²SCAN+rVV10 single point with band energies (12 atoms, 24 k-points, bands at 4 k-points): 28 s on 4 vCPUs (Intel Xeon)."]}}